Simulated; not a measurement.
{"series": "Core levels after adsorption of COS on the close-packed faces of bare metals", "what_changes": "the metal", "about": "These values are gathered from the members' own records, and the series may have further members that aren't given here. A pair of members is compared in the methods that have both. The methods disagree on it if two put it in opposite orders, each by more than any stated margin, and it's otherwise too close to tell if one is within that margin. Signs are counted likewise. A percentage is null where the mean size is within the margin. Agreement between methods doesn't show that they're right.", "quantities": [{"quantity": "S 2p3/2 binding energy from the Fermi level, in eV", "methods_and_checks": ["Plane-wave PAW DFT in VASP 6.6.1, as the difference of total energies with and without a core hole, corrected on a surface for the hole's periodic images. Each functional takes the same structure, which r²SCAN+rVV10 in our DFT code relaxed, mostly from a learned potential's proposal. Each element's binding energies are tied to one measured line, so the functionals' agreement on their size shows little, and it's their changes between members that test them. The runs have a frozen core, and on our test molecules r²SCAN's 2p shifts of Al, Si, P and S were on average 6 to 7% larger than all-electron PySCF's, by up to 0.6 eV, and some metals' were off by as large a share or more. A small shift whose initial- and final-state parts nearly cancel can be off by a larger one. A member with unlike atoms of an element gives the sort that its note names. Unless the quantity names an element, that atom can be of another element from one member to the next, as the one that binds comes first. Outside metals each face has its own zero, its vacuum level, so a change of binding energy between faces includes that of their potentials, and spectra wouldn't show it as it stands. Members can differ in their site and coverage, and their own records have the known errors."], "members": [{"member": "bare Mo(110)", "note": "2p3/2 of S in COS, bonded to C, and to 2 Mo of the surface; its own record has a doubt; its sort is unchecked against measurements", "r²SCAN": 161.9, "RPBE": 161.99, "PBEsol": 162.08}, {"member": "bare Ru(0001)", "note": "2p3/2 of S in COS, bonded to C, and to Ru of the surface; its sort is unchecked against measurements", "r²SCAN": 163.63, "RPBE": 163.54, "PBEsol": 163.54}, {"member": "bare Rh(111)", "note": "2p3/2 of S in COS, bonded to C, and to Rh of the surface; its sort is unchecked against measurements", "r²SCAN": 163.53, "RPBE": 163.44, "PBEsol": 163.43}, {"member": "bare Ir(111)", "note": "2p3/2 of S in COS, bonded to C; its sort is unchecked against measurements", "r²SCAN": 161.89, "RPBE": 161.93, "PBEsol": 162.0}], "agreement": {"margin": 0.1, "all methods": {"on_each_member's_sign": {"agree": 4, "disagree": 0}, "on_each_pair's_order": {"agree": 4, "disagree": 0, "too_close_to_tell": 2}}, "RPBE against r²SCAN": {"on_each_member's_sign": {"agree": 4, "disagree": 0}, "on_each_pair's_order": {"agree": 4, "disagree": 0, "too_close_to_tell": 2}, "mean_difference": -0.0125, "mean_absolute_difference_as_percent_of_the_mean_size": 0.0, "mean_absolute_difference_in_changes_between_members_as_percent_of_their_mean_size": 9.8}, "PBEsol against r²SCAN": {"on_each_member's_sign": {"agree": 4, "disagree": 0}, "on_each_pair's_order": {"agree": 4, "disagree": 0, "too_close_to_tell": 2}, "mean_difference": 0.025, "mean_absolute_difference_as_percent_of_the_mean_size": 0.1, "mean_absolute_difference_in_changes_between_members_as_percent_of_their_mean_size": 15.2}}}, {"quantity": "shift from free COS's S bonded to C, in eV", "methods_and_checks": ["Plane-wave PAW DFT in VASP 6.6.1, as the difference of total energies with and without a core hole, corrected on a surface for the hole's periodic images. Each functional takes the same structure, which r²SCAN+rVV10 in our DFT code relaxed, mostly from a learned potential's proposal. Each element's binding energies are tied to one measured line, so the functionals' agreement on their size shows little, and it's their changes between members that test them. The runs have a frozen core, and on our test molecules r²SCAN's 2p shifts of Al, Si, P and S were on average 6 to 7% larger than all-electron PySCF's, by up to 0.6 eV, and some metals' were off by as large a share or more. A small shift whose initial- and final-state parts nearly cancel can be off by a larger one. A member with unlike atoms of an element gives the sort that its note names. Unless the quantity names an element, that atom can be of another element from one member to the next, as the one that binds comes first. Outside metals each face has its own zero, its vacuum level, so a change of binding energy between faces includes that of their potentials, and spectra wouldn't show it as it stands. Members can differ in their site and coverage, and their own records have the known errors."], "members": [{"member": "bare Mo(110)", "note": "2p3/2 of S in COS, bonded to C, and to 2 Mo of the surface; counted from free COS's S bonded to C; its own record has a doubt; its sort is unchecked against measurements", "r²SCAN": -4.15, "RPBE": -4.14, "PBEsol": -3.89}, {"member": "bare Ru(0001)", "note": "2p3/2 of S in COS, bonded to C, and to Ru of the surface; counted from free COS's S bonded to C; its sort is unchecked against measurements", "r²SCAN": -2.01, "RPBE": -2.17, "PBEsol": -1.99}, {"member": "bare Rh(111)", "note": "2p3/2 of S in COS, bonded to C, and to Rh of the surface; counted from free COS's S bonded to C; its sort is unchecked against measurements", "r²SCAN": -2.03, "RPBE": -2.17, "PBEsol": -1.99}, {"member": "bare Ir(111)", "note": "2p3/2 of S in COS, bonded to C; counted from free COS's S bonded to C; its sort is unchecked against measurements", "r²SCAN": -3.24, "RPBE": -3.3, "PBEsol": -3.06}], "agreement": {"margin": 0.1, "all methods": {"on_each_member's_sign": {"agree": 4, "disagree": 0}, "on_each_pair's_order": {"agree": 5, "disagree": 0, "too_close_to_tell": 1}}, "RPBE against r²SCAN": {"on_each_member's_sign": {"agree": 4, "disagree": 0}, "on_each_pair's_order": {"agree": 5, "disagree": 0, "too_close_to_tell": 1}, "mean_difference": -0.0875, "mean_absolute_difference_as_percent_of_the_mean_size": 3.2, "mean_absolute_difference_in_changes_between_members_as_percent_of_their_mean_size": 7.7}, "PBEsol against r²SCAN": {"on_each_member's_sign": {"agree": 4, "disagree": 0}, "on_each_pair's_order": {"agree": 5, "disagree": 0, "too_close_to_tell": 1}, "mean_difference": 0.125, "mean_absolute_difference_as_percent_of_the_mean_size": 4.4, "mean_absolute_difference_in_changes_between_members_as_percent_of_their_mean_size": 11.3}}}, {"quantity": "O 1s binding energy from the Fermi level, in eV", "methods_and_checks": ["Plane-wave PAW DFT in VASP 6.6.1, as the difference of total energies with and without a core hole, corrected on a surface for the hole's periodic images. Each functional takes the same structure, which r²SCAN+rVV10 in our DFT code relaxed, mostly from a learned potential's proposal. Each element's binding energies are tied to one measured line, so the functionals' agreement on their size shows little, and it's their changes between members that test them. The runs have a frozen core, and on our test molecules r²SCAN's 2p shifts of Al, Si, P and S were on average 6 to 7% larger than all-electron PySCF's, by up to 0.6 eV, and some metals' were off by as large a share or more. A small shift whose initial- and final-state parts nearly cancel can be off by a larger one. A member with unlike atoms of an element gives the sort that its note names. Unless the quantity names an element, that atom can be of another element from one member to the next, as the one that binds comes first. Outside metals each face has its own zero, its vacuum level, so a change of binding energy between faces includes that of their potentials, and spectra wouldn't show it as it stands. Members can differ in their site and coverage, and their own records have the known errors."], "members": [{"member": "bare Mo(110)", "note": "1s of O in COS, bonded to C, and to 2 Mo of the surface; its own record has a doubt; its sort is unchecked against measurements", "r²SCAN": 531.19, "RPBE": 531.23, "PBEsol": 531.42}, {"member": "bare Ru(0001)", "note": "1s of O in COS, bonded to C; its sort is unchecked against measurements", "r²SCAN": 532.82, "RPBE": 532.67, "PBEsol": 532.71}, {"member": "bare Rh(111)", "note": "1s of O in COS, bonded to C; its sort is unchecked against measurements", "r²SCAN": 532.63, "RPBE": 532.5, "PBEsol": 532.53}, {"member": "bare Ir(111)", "note": "1s of O in COS, bonded to C, and to Ir of the surface; its sort is unchecked against measurements", "r²SCAN": 531.39, "RPBE": 531.38, "PBEsol": 531.49}], "agreement": {"margin": 0.1, "all methods": {"on_each_member's_sign": {"agree": 4, "disagree": 0}, "on_each_pair's_order": {"agree": 5, "disagree": 0, "too_close_to_tell": 1}}, "RPBE against r²SCAN": {"on_each_member's_sign": {"agree": 4, "disagree": 0}, "on_each_pair's_order": {"agree": 6, "disagree": 0}, "mean_difference": -0.0625, "mean_absolute_difference_as_percent_of_the_mean_size": 0.0, "mean_absolute_difference_in_changes_between_members_as_percent_of_their_mean_size": 11.3}, "PBEsol against r²SCAN": {"on_each_member's_sign": {"agree": 4, "disagree": 0}, "on_each_pair's_order": {"agree": 5, "disagree": 0, "too_close_to_tell": 1}, "mean_difference": 0.03, "mean_absolute_difference_as_percent_of_the_mean_size": 0.0, "mean_absolute_difference_in_changes_between_members_as_percent_of_their_mean_size": 19.9}}}, {"quantity": "shift from free COS's O bonded to C, in eV", "methods_and_checks": ["Plane-wave PAW DFT in VASP 6.6.1, as the difference of total energies with and without a core hole, corrected on a surface for the hole's periodic images. Each functional takes the same structure, which r²SCAN+rVV10 in our DFT code relaxed, mostly from a learned potential's proposal. Each element's binding energies are tied to one measured line, so the functionals' agreement on their size shows little, and it's their changes between members that test them. The runs have a frozen core, and on our test molecules r²SCAN's 2p shifts of Al, Si, P and S were on average 6 to 7% larger than all-electron PySCF's, by up to 0.6 eV, and some metals' were off by as large a share or more. A small shift whose initial- and final-state parts nearly cancel can be off by a larger one. A member with unlike atoms of an element gives the sort that its note names. Unless the quantity names an element, that atom can be of another element from one member to the next, as the one that binds comes first. Outside metals each face has its own zero, its vacuum level, so a change of binding energy between faces includes that of their potentials, and spectra wouldn't show it as it stands. Members can differ in their site and coverage, and their own records have the known errors."], "members": [{"member": "bare Mo(110)", "note": "1s of O in COS, bonded to C, and to 2 Mo of the surface; counted from free COS's O bonded to C; its own record has a doubt; its sort is unchecked against measurements", "r²SCAN": -4.6, "RPBE": -4.6, "PBEsol": -4.26}, {"member": "bare Ru(0001)", "note": "1s of O in COS, bonded to C; counted from free COS's O bonded to C; its sort is unchecked against measurements", "r²SCAN": -2.56, "RPBE": -2.73, "PBEsol": -2.53}, {"member": "bare Rh(111)", "note": "1s of O in COS, bonded to C; counted from free COS's O bonded to C; its sort is unchecked against measurements", "r²SCAN": -2.66, "RPBE": -2.8, "PBEsol": -2.6}, {"member": "bare Ir(111)", "note": "1s of O in COS, bonded to C, and to Ir of the surface; counted from free COS's O bonded to C; its sort is unchecked against measurements", "r²SCAN": -3.47, "RPBE": -3.54, "PBEsol": -3.28}], "agreement": {"margin": 0.1, "all methods": {"on_each_member's_sign": {"agree": 4, "disagree": 0}, "on_each_pair's_order": {"agree": 5, "disagree": 0, "too_close_to_tell": 1}}, "RPBE against r²SCAN": {"on_each_member's_sign": {"agree": 4, "disagree": 0}, "on_each_pair's_order": {"agree": 5, "disagree": 0, "too_close_to_tell": 1}, "mean_difference": -0.095, "mean_absolute_difference_as_percent_of_the_mean_size": 2.9, "mean_absolute_difference_in_changes_between_members_as_percent_of_their_mean_size": 8.4}, "PBEsol against r²SCAN": {"on_each_member's_sign": {"agree": 4, "disagree": 0}, "on_each_pair's_order": {"agree": 5, "disagree": 0, "too_close_to_tell": 1}, "mean_difference": 0.155, "mean_absolute_difference_as_percent_of_the_mean_size": 4.7, "mean_absolute_difference_in_changes_between_members_as_percent_of_their_mean_size": 15.3}}}, {"quantity": "C 1s binding energy from the Fermi level, in eV", "methods_and_checks": ["Plane-wave PAW DFT in VASP 6.6.1, as the difference of total energies with and without a core hole, corrected on a surface for the hole's periodic images. Each functional takes the same structure, which r²SCAN+rVV10 in our DFT code relaxed, mostly from a learned potential's proposal. Each element's binding energies are tied to one measured line, so the functionals' agreement on their size shows little, and it's their changes between members that test them. The runs have a frozen core, and on our test molecules r²SCAN's 2p shifts of Al, Si, P and S were on average 6 to 7% larger than all-electron PySCF's, by up to 0.6 eV, and some metals' were off by as large a share or more. A small shift whose initial- and final-state parts nearly cancel can be off by a larger one. A member with unlike atoms of an element gives the sort that its note names. Unless the quantity names an element, that atom can be of another element from one member to the next, as the one that binds comes first. Outside metals each face has its own zero, its vacuum level, so a change of binding energy between faces includes that of their potentials, and spectra wouldn't show it as it stands. Members can differ in their site and coverage, and their own records have the known errors."], "members": [{"member": "bare Mo(110)", "note": "1s of C in COS, bonded to O and S, and to 2 Mo of the surface; its own record has a doubt; its sort is unchecked against measurements", "r²SCAN": 284.83, "RPBE": 284.86, "PBEsol": 285.05}, {"member": "bare Ru(0001)", "note": "1s of C in COS, bonded to O and S; its sort is unchecked against measurements", "r²SCAN": 286.86, "RPBE": 286.57, "PBEsol": 286.73}, {"member": "bare Rh(111)", "note": "1s of C in COS, bonded to O and S; its sort is unchecked against measurements", "r²SCAN": 286.7, "RPBE": 286.43, "PBEsol": 286.59}, {"member": "bare Ir(111)", "note": "1s of C in COS, bonded to O and S, and to Ir of the surface; its sort is unchecked against measurements", "r²SCAN": 286.42, "RPBE": 286.27, "PBEsol": 286.43}], "agreement": {"margin": 0.1, "all methods": {"on_each_member's_sign": {"agree": 4, "disagree": 0}, "on_each_pair's_order": {"agree": 6, "disagree": 0}}, "RPBE against r²SCAN": {"on_each_member's_sign": {"agree": 4, "disagree": 0}, "on_each_pair's_order": {"agree": 6, "disagree": 0}, "mean_difference": -0.17, "mean_absolute_difference_as_percent_of_the_mean_size": 0.1, "mean_absolute_difference_in_changes_between_members_as_percent_of_their_mean_size": 17.0}, "PBEsol against r²SCAN": {"on_each_member's_sign": {"agree": 4, "disagree": 0}, "on_each_pair's_order": {"agree": 6, "disagree": 0}, "mean_difference": -0.0025, "mean_absolute_difference_as_percent_of_the_mean_size": 0.0, "mean_absolute_difference_in_changes_between_members_as_percent_of_their_mean_size": 18.4}}}, {"quantity": "shift from free COS's C bonded to O and S, in eV", "methods_and_checks": ["Plane-wave PAW DFT in VASP 6.6.1, as the difference of total energies with and without a core hole, corrected on a surface for the hole's periodic images. Each functional takes the same structure, which r²SCAN+rVV10 in our DFT code relaxed, mostly from a learned potential's proposal. Each element's binding energies are tied to one measured line, so the functionals' agreement on their size shows little, and it's their changes between members that test them. The runs have a frozen core, and on our test molecules r²SCAN's 2p shifts of Al, Si, P and S were on average 6 to 7% larger than all-electron PySCF's, by up to 0.6 eV, and some metals' were off by as large a share or more. A small shift whose initial- and final-state parts nearly cancel can be off by a larger one. A member with unlike atoms of an element gives the sort that its note names. Unless the quantity names an element, that atom can be of another element from one member to the next, as the one that binds comes first. Outside metals each face has its own zero, its vacuum level, so a change of binding energy between faces includes that of their potentials, and spectra wouldn't show it as it stands. Members can differ in their site and coverage, and their own records have the known errors."], "members": [{"member": "bare Mo(110)", "note": "1s of C in COS, bonded to O and S, and to 2 Mo of the surface; counted from free COS's C bonded to O and S; its own record has a doubt; its sort is unchecked against measurements", "r²SCAN": -5.93, "RPBE": -5.73, "PBEsol": -5.44}, {"member": "bare Ru(0001)", "note": "1s of C in COS, bonded to O and S; counted from free COS's C bonded to O and S; its sort is unchecked against measurements", "r²SCAN": -3.49, "RPBE": -3.59, "PBEsol": -3.32}, {"member": "bare Rh(111)", "note": "1s of C in COS, bonded to O and S; counted from free COS's C bonded to O and S; its sort is unchecked against measurements", "r²SCAN": -3.56, "RPBE": -3.63, "PBEsol": -3.36}, {"member": "bare Ir(111)", "note": "1s of C in COS, bonded to O and S, and to Ir of the surface; counted from free COS's C bonded to O and S; its sort is unchecked against measurements", "r²SCAN": -3.41, "RPBE": -3.41, "PBEsol": -3.16}], "agreement": {"margin": 0.1, "all methods": {"on_each_member's_sign": {"agree": 4, "disagree": 0}, "on_each_pair's_order": {"agree": 4, "disagree": 0, "too_close_to_tell": 2}}, "RPBE against r²SCAN": {"on_each_member's_sign": {"agree": 4, "disagree": 0}, "on_each_pair's_order": {"agree": 4, "disagree": 0, "too_close_to_tell": 2}, "mean_difference": 0.0075, "mean_absolute_difference_as_percent_of_the_mean_size": 2.3, "mean_absolute_difference_in_changes_between_members_as_percent_of_their_mean_size": 12.7}, "PBEsol against r²SCAN": {"on_each_member's_sign": {"agree": 4, "disagree": 0}, "on_each_pair's_order": {"agree": 4, "disagree": 0, "too_close_to_tell": 2}, "mean_difference": 0.277, "mean_absolute_difference_as_percent_of_the_mean_size": 6.8, "mean_absolute_difference_in_changes_between_members_as_percent_of_their_mean_size": 13.2}}}, {"quantity": "shift from the substrate's own line, of a surface atom that the species has changed, in eV", "methods_and_checks": ["Plane-wave PAW DFT in VASP 6.6.1, as the difference of total energies with and without a core hole, corrected on a surface for the hole's periodic images. Each functional takes the same structure, which r²SCAN+rVV10 in our DFT code relaxed, mostly from a learned potential's proposal. Each element's binding energies are tied to one measured line, so the functionals' agreement on their size shows little, and it's their changes between members that test them. The runs have a frozen core, and on our test molecules r²SCAN's 2p shifts of Al, Si, P and S were on average 6 to 7% larger than all-electron PySCF's, by up to 0.6 eV, and some metals' were off by as large a share or more. A small shift whose initial- and final-state parts nearly cancel can be off by a larger one. A member with unlike atoms of an element gives the sort that its note names. Unless the quantity names an element, that atom can be of another element from one member to the next, as the one that binds comes first. Outside metals each face has its own zero, its vacuum level, so a change of binding energy between faces includes that of their potentials, and spectra wouldn't show it as it stands. Members can differ in their site and coverage, and their own records have the known errors."], "members": [{"member": "bare Mo(110)", "note": "3d5/2 of surface Mo bonded to 10 Mo, and to C of the species; its own record has a doubt; its sort is unchecked against measurements", "r²SCAN": -0.15, "RPBE": -0.17, "PBEsol": -0.18}, {"member": "bare Ru(0001)", "note": "3d5/2 of surface Ru bonded to 9 Ru, and to S of the species; its sort is unchecked against measurements", "r²SCAN": -0.29, "RPBE": -0.28, "PBEsol": -0.25}, {"member": "bare Rh(111)", "note": "3d5/2 of surface Rh bonded to 9 Rh, and to S of the species; its sort is unchecked against measurements", "r²SCAN": -0.19, "RPBE": -0.2, "PBEsol": -0.2}, {"member": "bare Ir(111)", "note": "4f7/2 of surface Ir bonded to 9 Ir, and to C of the species; its sort is unchecked against measurements", "r²SCAN": 0.08, "RPBE": 0.07, "PBEsol": 0.06}], "agreement": {"margin": 0.1, "all methods": {"on_each_member's_sign": {"agree": 3, "disagree": 0, "too_close_to_tell": 1}, "on_each_pair's_order": {"agree": 3, "disagree": 0, "too_close_to_tell": 3}}, "RPBE against r²SCAN": {"on_each_member's_sign": {"agree": 3, "disagree": 0, "too_close_to_tell": 1}, "on_each_pair's_order": {"agree": 4, "disagree": 0, "too_close_to_tell": 2}, "mean_difference": -0.0075, "mean_absolute_difference_as_percent_of_the_mean_size": 7.0, "mean_absolute_difference_in_changes_between_members_as_percent_of_their_mean_size": 7.8}, "PBEsol against r²SCAN": {"on_each_member's_sign": {"agree": 3, "disagree": 0, "too_close_to_tell": 1}, "on_each_pair's_order": {"agree": 3, "disagree": 0, "too_close_to_tell": 3}, "mean_difference": -0.005, "mean_absolute_difference_as_percent_of_the_mean_size": 14.1, "mean_absolute_difference_in_changes_between_members_as_percent_of_their_mean_size": 19.1}}}]}